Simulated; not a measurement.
{"formula": "Tl3PbCl5", "space_group": "P4_1", "property": "Bader charges", "method": {"name": "r²SCAN+rVV10, with Bader's analysis of the density", "program": "our DFT code", "known_error": "In our tests on over 100 crystals, our DFT code's and VASP's mean charges of an element differed by 0.01 e in the median, and by about 0.3 e at most, in perchlorates, where our DFT code's match a calculation with all the electrons."}, "notes": ["A Bader charge is not an oxidation state: in a salt it's usually smaller, and in an alloy it also counts how the atoms share the space.", "Our own script averages the atoms' charges, and gives any maximum of the density on a bond between two like atoms of a non-metal or metalloid to those atoms.", "The values leave out spin–orbit coupling.", "The remaining notes are on the crystal's structure and ground state.", "Without spin–orbit coupling, the gap in r²SCAN+rVV10 of a halide of Tl or Pb is typically about 10% too narrow.", "With spin–orbit coupling a gap in r²SCAN+rVV10 is usually too narrow, so it needn't be nearer the real one than the gap without."], "caution": "The crystal's structure or ground state is in some doubt; see the notes after the results.", "values": {"mean_charges_e": {"Tl": 0.74, "Pb": 1.33, "Cl": -0.71}, "mean_basin_volumes_Å3": {"Tl": 29.5, "Pb": 23.0, "Cl": 29.0}}, "structure": {"cell": {"a": 8.372, "c": 14.654}, "sites": [["Tl", "4a", -0.0007, 0.1819, 0], ["Tl", "4a", 0.1245, 0.3194, 0.5804], ["Tl", "4a", 0.1835, 0.3679, 0.2694], ["Pb", "4a", 0.2975, 0.5025, 0.8446], ["Cl", "4a", 0.0154, 0.3348, 0.7988], ["Cl", "4a", 0.0385, 0.8055, 0.9018], ["Cl", "4a", 0.1762, 0.6515, 0.6716], ["Cl", "4a", 0.1914, 0.4846, 0.0526], ["Cl", "4a", 0.3664, 0.5182, 0.4555]], "relaxed_in": "r²SCAN+rVV10", "starting_structure": "a measured one from the Crystallography Open Database"}, "ground_state": {"method": "r²SCAN+rVV10", "program": "our DFT code", "energy_above_hull_meV_per_atom": 5, "magnetic_order": "none"}, "notes_on_the_results": {"notes": ["The remaining notes are on the crystal's structure and ground state.", "Another structure of this formula, one from the Materials Project in space group P2_12_12_1, lies 5 meV per atom below the crystal.", "The ground state's band edges weren't searched for again with spin–orbit coupling, so its gap with that may be too wide."]}, "run_times": {"this_property": ["Our DFT code, r²SCAN+rVV10 single point with Bader charges (36 atoms, 75 k-points): 50 s on 16 vCPUs (AMD EPYC)."]}}